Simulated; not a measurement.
{"formula": "LuYS3", "space_group": "Cmcm", "property": "relaxed structure and formation energy", "method": {"name": "r²SCAN", "program": "dft", "known_error": "On compounds other than oxides and halides in our tests, it missed measured formation enthalpies by 0.06 eV per atom and volumes by 1.6% on average. Its competing phases and elements may have used any of our builds. Put on one zero, their energies agreed within 0.13 meV per atom in nine of ten, but about one magnetic run in fifty ended in another state."}, "notes": ["A learned potential took the relaxation's first steps, and DFT finished it. No distortion of lower symmetry was looked for, except any that an order of spins or orbitals brings, so the crystal may be unstable against one.", "The hull is built from a list of measured and predicted phases of these elements, in the same method. Most of those were relaxed by a learned potential and then loosely by DFT, which in a few left the potential's cell as it was.", "In our tests the cohesive energies of 22 transition metals missed by 0.4 eV per atom on average, and a compound carries its elements' errors in proportion.", "A label such as S1 counts that element's sites, in the structure's order.", "The formation energy is relative to hcp Lu (ferromagnetic in r²SCAN, unlike the real metal; the moments lower that metal by about 25 meV per Lu atom), hcp Y (ferromagnetic in r²SCAN, unlike the real metal; the moments lower that metal by about 40 meV per Y atom) and orthorhombic S₈."], "values": {"formation_energy_eV_per_atom": -2.355, "energy_above_hull_meV_per_atom": 12, "cohesive_energy_eV_per_atom": 5.82, "band_gap_eV": 1.06, "gap_is_direct": false, "least_direct_gap_eV": 1.49, "density_g_per_cm3": 5.44, "volume_Å3_per_atom": 22.0, "magnetic_order": "none", "dimensions_of_bonding": 3, "is_polar": false, "nearest_neighbours_Å": {"Lu–S": 2.62, "Y–S": 2.7}, "neighbours": {"Lu": "6 S (2 at 2.62 and 4 at 2.67 Å) [LuS₆ octahedron, angles 86 to 94°]", "Y": "8 S (2 at 2.70, 4 at 2.87 and 2 at 3.27 Å)", "S1": "2 Lu at 2.62 Å and 2 Y at 2.70 Å", "S2": "2 Lu at 2.67 Å and 3 Y (2 at 2.87 and 1 at 3.27 Å)"}, "shortest_distances_of_other_pairs_Å": {"Lu–Lu": 3.77, "Y–Y": 3.77, "Lu–Y": 3.9}, "lowest_mixture_of_other_formulas": [{"formula": "Lu2S3", "space_group": "Fddd", "share_of_atoms": 0.5, "formation_energy_eV_per_atom": -2.325, "structure_is_by_analogy": true}, {"formula": "Y2S3", "space_group": "Ia-3", "share_of_atoms": 0.5, "formation_energy_eV_per_atom": -2.408, "structure_is_by_analogy": true}], "energy_above_that_mixture_meV_per_atom": 12}, "structure": {"cell": {"a": 3.77, "b": 12.403, "c": 9.407}, "sites": [["Lu", "4a", 0, 0, 0], ["Y", "4c", 0, 0.2509, 0.25], ["S", "4c", 0, 0.9066, 0.25], ["S", "8f", 0, 0.3566, 0.5685]], "relaxed_in": "r²SCAN", "before_relaxation": {"source": "a guess, made by putting other elements into another crystal's structure, and relaxing or resizing it with learned potentials", "space_group": "Cmcm", "cell": {"a": 3.784, "b": 12.424, "c": 9.389}, "sites": [["Lu", "4a", 0, 0, 0], ["Y", "4c", 0, 0.2503, 0.25], ["S", "4c", 0, 0.9061, 0.25], ["S", "8f", 0, 0.3556, 0.5666]]}}, "notes_on_the_results": {"notes": ["Through its 6 S, Lu shares edges with 2 Lu and 6 Y, and corners with 2 Lu (Lu–S–Lu 128°) and 4 Y. Through its 8 S, Y shares faces with 2 Y, edges with 6 Lu and 4 Y, and corners with 4 Lu.", "The Y₂S₃ in the mixture lies 9 meV per atom below a measured form, which is in space group P2_1/m (COD 4030479).", "Only estimates put some other structures of this formula higher, so one may still be lower. They rest partly on a stored DFT result in the DFT code's r²SCAN+rVV10, shifted by a fit to the scale of the DFT code's r²SCAN, and partly on a structure that a learned potential relaxed, and DFT didn't. The nearest are in space groups Pnma and P2_1/m, and are estimated to lie about 15 and 80 meV per atom higher.", "The relaxed crystal is itself among the listed phases, one built by analogy with a form of NdLuS₃.", "No moments survive from a start with parallel spins.", "The band gap is indirect, from Γ to the zone-boundary point k = (0, 1, 0). The least direct gap lies at a point near k = (0, 0.72, 0). Here k is in the reciprocal axes of the conventional cell.", "At its size, the gap in r²SCAN is typically 20 to 40% too narrow, by our tests, and can be under half the real one."]}, "run_times": {"relaxation_and_ground_state": ["The learned potential PET-MAD, first guess at the structure, which DFT may not use (10 atoms): 12 s on 4 vCPUs (AMD EPYC).", "r²SCAN single point, 2 runs (10 atoms): 13 s (40 k-points, spin-polarised) and 13 s (160 k-points) on 4 vCPUs (Intel Xeon).", "r²SCAN relaxation (10 atoms, 40 k-points, 5 steps): 31 s on 4 vCPUs (Intel Xeon).", "r²SCAN single point with band energies, 3 runs (10 atoms, 40 k-points): from 6 s (bands at 14 k-points) to 46 s (bands at 82 k-points) on 4 vCPUs (Intel Xeon), summing to 61 s.", "Together these used 8.7 vCPU-minutes."]}}